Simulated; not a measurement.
{"formula": "BaZrS3", "space_group": "Pnma", "property": "point defect", "of": {"defect": "Pr on Ba's site"}, "method": {"name": "HSE06 supercell at one k-point, with the atoms held where r²SCAN+rVV10 left them after a search in PBEsol, and corrected for its size, with the 4f electrons of Pr held in the core, as many as Pr³⁺ has", "program": "VASP 6.6.1, with our DFT code for the band gap and the permittivities, and pydefect 0.10.1 for the correction", "known_error": "This sort of defect wasn't checked systematically, but donors' levels deeper than 0.1 eV were 0.3 eV from measured ones on average, and anion vacancies' 0.5 eV; any level at which the 4f shell of Pr gains or loses an electron is missing, and so is any charge that needs one."}, "notes": ["Charges from +1 to −1 were calculated, in a supercell of 60 atoms whose images lie 10.0 Å apart. There, at one mean-value k-point, away from Γ, VASP relaxed ten defect structures with PBEsol, and then, with r²SCAN+rVV10, the best at each charge that the defect held. A relaxation stops, often at its first step in the second functional, once it is predicted to gain under 4 meV more in the first or 8 meV in the second, and that gain is counted. One that runs out of steps may have up to 50 meV left. The size correction (after Kumagai and Oba) uses a static permittivity of 59 to 66 by axis.", "Only the nearest neighbours are listed, so longer bonds may be left out.", "A shallow level's depth isn't the hybrid's own, since the model takes its mass and permittivity from the study in r²SCAN.", "The remaining notes are on the crystal's structure and ground state.", "The gap in r²SCAN+rVV10 is typically 20 to 30% too narrow, by our tests."], "caution": "Some of these results are doubtful; see the notes after them.", "structure": {"cell": {"a": 7.098, "b": 9.993, "c": 7.011}, "sites": [["Ba", "4c", 0.0467, 0.25, 0.4902], ["Zr", "4a", 0, 0, 0], ["S", "4c", 0.4951, 0.25, 0.5633], ["S", "8d", 0.2105, 0.533, 0.7105]], "relaxed_in": "r²SCAN+rVV10", "starting_structure": "a calculated one from the Materials Project"}, "values": {"host_band_gap_eV": 1.81, "stable_charges": [1, 0], "transition_levels": [{"charges": "+1/0", "above_valence_band_eV": 1.81, "below_conduction_band_eV": 0.0, "kind": "shallow donor"}]}, "ground_state": {"method": "r²SCAN+rVV10", "program": "our DFT code", "energy_above_hull_meV_per_atom": 0, "magnetic_order": "none"}, "notes_on_the_results": {"notes": ["VASP then ran HSE06 on two of the defect's structures and on the perfect cell, with the atoms held. Those are the states that were stable in r²SCAN or might become so, and the hybrid hasn't tested any other charge. The valence-band top is the perfect cell's highest level, moved by r²SCAN's step from its k-point to the true top, and the gap of 1.8 eV is HSE06's by our DFT code.", "As the Fermi level rises through the gap, the defect's charge goes from +1 to 0. (+1/0) is shallow: no deeper state of its electron was found, and a hydrogen-like model with a calculated band mass of 0.36 free-electron masses binds it by under 0.01 eV. No negative state was found to be stable in the gap.", "Counting from the valence-band top, the study from r²SCAN+rVV10's energies, in the same gap, has (+1/0) shallow, under 0.01 eV from the conduction-band bottom by a hydrogen-like model.", "At a charge of +1, it has 8 S at 2.93 to 3.31 Å, where Ba had 8 S at 3.15 to 3.43 Å, and lies 0.3 Å off the site.", "In HSE06 some of the charge is in a band at a charge of 0, so that state is left out.", "The 4f electrons of Pr are held in the core, so any band edge, level or trapping that they would bring is left out. At a charge of −1 the extra electrons spread widely from each of the search's usual starting structures that settled in PBEsol, whose conduction band lies too low. So four distorted starting structures were relaxed again at a k-point where that band lies 0.60 eV higher. None gave a settled structure with those electrons localised in the gap. A DX centre isn't ruled out.", "These further numbers aren't settled. A state at a charge of 0 isn't counted, since some of the charge is in a band. If it is counted, then by HSE06's own states, at +1 and 0, (+1/0) lies 0.38 eV inside the conduction band. The energy of so spread an electron depends on the cell. At its one k-point, the perfect crystal's lowest empty level lies 0.52 eV above the conduction-band bottom, and the electron gains up to 0.09 eV by exchange with itself."]}, "run_times": {"this_property": ["Our DFT code, r²SCAN single point, 2 runs (20 atoms): 14 s (24 k-points) and 29 s (90 k-points) on 4 vCPUs (Intel Xeon 6975P-C).", "Our DFT code, r²SCAN single point with band energies, 4 runs (20 atoms): from 12 s (32 k-points, bands at 4 k-points) to 36 s (24 k-points, bands at 57 k-points) on 4 vCPUs, summing to 1.8 min.", "Our DFT code, HSE06 single point with band energies (20 atoms, 32 k-points, bands at 4 k-points): 2.2 min on 32 vCPUs (AMD EPYC).", "Our DFT code, r²SCAN DFPT Γ-point phonons, permittivity and Born charges with their ground state (20 atoms, 72 k-points, further k-points of its own for the field's response): 2.7 min on 16 vCPUs (AMD EPYC).", "pydefect, finite-size charge corrections, 10 runs: 2 to 4 s each on 4 vCPUs (AMD EPYC), summing to 32 s.", "Its runs, timed or not, include those on the perfect crystal, and the semilocal search for the defect's structures."]}}